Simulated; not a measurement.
{"formula": "MnB4", "space_group": "Immm", "property": "relaxed structure and formation energy", "method": {"name": "r²SCAN", "program": "dft", "known_error": "On magnetic metals in our tests, it missed measured formation enthalpies by 0.08 eV per atom and volumes by 2% on average."}, "notes": ["A learned potential took the relaxation's first steps, and DFT finished it. No distortion of lower symmetry was looked for, except any that an order of spins or orbitals brings, so the crystal may be unstable against one.", "The hull is built from a list of measured and predicted phases of these elements, in the same method. Most of those were relaxed by a learned potential and then loosely by DFT, which in a few left the potential's cell as it was.", "In our tests the cohesive energies of 22 transition metals missed by 0.4 eV per atom on average, and a compound carries its elements' errors in proportion.", "The states at the Fermi level are averaged over about 0.1 eV.", "The formation energy is relative to antiferromagnetic δ-Mn (lower in r²SCAN than its usual form) and α-rhombohedral B.", "A real form can lie above another if it is made at high pressure or temperature. DFT can also misrank two forms, as r²SCAN puts rutile above anatase, and hcp Co above bcc.", "r²SCAN can give a metal moments that are too large, or that the real one lacks, and can choose the wrong order."], "values": {"formation_energy_eV_per_atom": -0.224, "energy_above_hull_meV_per_atom": 12, "cohesive_energy_eV_per_atom": 5.82, "band_gap_eV": 0.0, "states_at_fermi_level_per_eV_per_atom": 0.06, "unenhanced_sommerfeld_coefficient_mJ_per_K2_per_mol_of_atoms": 0.14, "density_g_per_cm3": 4.48, "volume_Å3_per_atom": 7.28, "magnetic_order": "antiferromagnetic", "kind_of_order_is_decided_in_this_method": true, "net_moment_μB_per_formula_unit": 0.0, "dimensions_of_bonding": 3, "is_polar": false, "nearest_neighbours_Å": {"B–B": 1.7, "Mn–B": 2.05}, "neighbours": {"Mn": "12 B (4 at 2.05 and 8 at 2.19 Å)", "B": "4 B (1 at 1.70, 2 at 1.82 and 1 at 1.88 Å) and 3 Mn (1 at 2.05 and 2 at 2.19 Å)"}, "shortest_distances_of_other_pairs_Å": {"Mn–Mn": 2.95}, "lowest_mixture_of_other_formulas": [{"formula": "MnB2", "space_group": "P6/mmm", "share_of_atoms": 0.6, "formation_energy_eV_per_atom": -0.336, "structure_is_from": "the Materials Project"}, {"formula": "B", "share_of_atoms": 0.4}], "energy_above_that_mixture_meV_per_atom": -22}, "measured": ["Measured on MnB4 (monoclinic): density 4.45 g/cm³ (theoretical density).", "Measured on MnB4 (C2/m): density 4.45 g/cm³ (X-ray density).", "Measured on MnB4 (C2/m): volume 7.33 Å³/atom (diffraction)."], "structure": {"cell": {"a": 2.948, "b": 4.618, "c": 5.346}, "sites": [["Mn", "2a", 0, 0, 0], ["B", "8l", 0, 0.2033, 0.3406]], "relaxed_in": "r²SCAN", "before_relaxation": {"source": "a calculated one from the Materials Project", "space_group": "Immm", "cell": {"a": 2.948, "b": 4.619, "c": 5.341}, "sites": [["Mn", "2a", 0, 0, 0], ["B", "8l", 0, 0.2032, 0.3405]]}}, "notes_on_the_results": {"notes": ["The crystal lies 12 meV per atom above another structure of this formula, one from the Materials Project in space group Pnnm. That structure has a formation energy of −0.236 eV per atom and 7.2 Å³ per atom, and is listed with 20 atoms in its primitive cell. On its own mesh of k-points, that structure's gap is zero in r²SCAN (a full calculation may find another magnetic order).", "The relaxed crystal is itself among the listed phases, one from the Materials Project, and the Materials Project or the COD lists a sample in its space group.", "Its electrons could fill whole bands, but these overlap the next by at least 1.76 eV."]}, "run_times": {"relaxation_and_ground_state": ["r²SCAN single point, 14 runs: from 5 s (5 atoms, 1,215 k-points, light settings) to 19 s (5 atoms, 2,592 k-points, spin-polarised) on 4 vCPUs, summing to 2.9 min.", "r²SCAN single point, 11 runs (spin-polarised): from 5 s (10 atoms, 648 k-points, light settings) to 43 s (20 atoms, 384 k-points, light settings) on 16 vCPUs, summing to 2.4 min.", "r²SCAN relaxation, 3 runs (spin-polarised): from 21 s (5 atoms, 1,215 k-points, 7 steps) to 41 s (10 atoms, 512 k-points, 6 steps) on 16 vCPUs, summing to 1.7 min.", "r²SCAN relaxation (5 atoms, 1,215 k-points, 5 steps): 23 s on 4 vCPUs (AMD EPYC).", "r²SCAN single point with band energies (10 atoms, 1,296 k-points, bands at 482 k-points, spin-polarised): 18 s on 16 vCPUs (AMD EPYC).", "Together these used 84 vCPU-minutes."]}}